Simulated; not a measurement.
{"formula": "AgSbS2", "space_group": "P2_1/m", "property": "refractive index and optical absorption", "method": {"name": "r²SCAN+rVV10 by independent particles, moved to HSE06's gap, without excitons, local fields, phonons or spin–orbit coupling", "program": "dft", "known_error": "In our tests on 54 crystals with direct gaps over 1.2 eV, it missed the refractive index measured below the gap by 3% on average, while Abbe numbers were about a quarter too high, and absorption near the edge was often only half the measured."}, "notes": ["Local fields would lower the index and the absorption most for light polarised perpendicular to its layers. In our tests on four layered semiconductors, that index less the one within the layers was 0.2 to 0.6 too high, so a large birefringence may be half the real one, and a small one many times too small or of the wrong sign. If p, d or f levels of Sb form a band edge, spin–orbit coupling mixes them, which can brighten a weak or forbidden transition, though not one that parity forbids, and can shrink the spread between polarisations.", "The onsets share the error of HSE06's gap. In our tests on 80 compounds of Cu or Ag, HSE06 missed the measured gap by 0.35 eV on average, and was usually too narrow.", "Coordinates of k are in the reciprocal axes of the conventional cell.", "The remaining notes are on the crystal's structure and ground state.", "r²SCAN+rVV10 puts Cu's and Ag's filled d levels too high, so such a compound's gap is typically 0.6 to 1.1 eV too narrow, and can close."], "caution": "Some of these results are doubtful; see the notes after them.", "values": {"refractive_index_at_long_wavelengths": 3.28, "electronic_permittivity": 10.8, "refractive_index_at_589_nm": 4.06, "refractive_index_at_589_nm_by_polarisation": {"at 25° from c": 3.47, "at 33° from a": 4.27, "along b": 4.4}, "birefringence_at_long_wavelengths": 0.375, "birefringence_at_589_nm": 0.933, "abbe_number": null, "onset_of_direct_absorption_at_1_per_μm_eV": 1.8, "onset_above_band_gap_eV": 0.37, "onset_of_direct_absorption_at_10_per_μm_eV": 2.26, "direct_absorption_at_589_nm_per_μm": 6.9, "efficiency_of_an_ideal_solar_cell_0.5_μm_thick_by_direct_absorption_percent": 20.7}, "measured": ["Measured on AgSbS2 (miargyrite, C2/c): size of the birefringence 0.45 (at 589 nm)."], "structure": {"cell": {"a": 7.788, "b": 3.852, "c": 6.059, "beta": 82.1}, "sites": [["Ag", "2e", -0.0506, 0.25, 0.1906], ["Sb", "2e", 0.5925, 0.25, 0.7108], ["S", "2e", 0.1879, 0.25, 0.4067], ["S", "2e", 0.6611, 0.25, 0.0929]], "relaxed_in": "r²SCAN+rVV10", "starting_structure": "a calculated one from the Alexandria database"}, "ground_state": {"method": "r²SCAN+rVV10", "program": "dft", "energy_above_hull_meV_per_atom": 45, "magnetic_order": "none"}, "notes_on_the_results": {"notes": ["Every transition is moved up by 0.46 eV, which makes the least direct gap 1.70 eV, as in HSE06. The band gap in HSE06 is 1.43 eV, and without phonons nothing is absorbed between the two.", "The transition across r²SCAN+rVV10's least direct gap, at a point near k = (0.25, 0, 0.5), is weak: its Kane energy 2|p|²/m is 0.62 eV, as a mean over polarisations. The first transition at that point whose mean Kane energy is 1 eV or more lies 0.55 eV higher.", "Some polarisation reaches 1 per μm at 1.72 eV, and at 2.04 eV all of them do, a spread of 0.32 eV. The first polarisation lies at 24° from c and the last along b, 90° apart.", "Up to 9 eV, the mean ε₂, smoothed by 0.1 eV, has peaks of 16 at 3.5 eV and 15 at 4.5 eV.", "Light of 589 nm lies above the direct gap, so the index there is the real part of a complex one, which we haven't tested and which can change fast with the wavelength. The mean index rises by 0.3412 from 656 to 486 nm, for an Abbe number of 9.0, which doesn't count, since the crystal absorbs at or near those wavelengths.", "Sunlight (AM1.5G) offers 31.7 mA/cm² above the band gap of 1.43 eV, of which a film 500 nm thick on a mirror, with no reflection at its front, absorbs 20.1 by direct transitions. With only the radiative loss of a perfect absorber with that gap, a film's efficiency would be 20.7%.", "The remaining notes are on the crystal's structure and ground state.", "The crystal's relaxation moved far from the starting structure.", "The crystal lies 45 meV per atom above another structure of this formula, a measured one (COD 9002733) in space group C2/c."]}, "run_times": {"this_property": ["HSE06 single point with band energies (8 atoms, 80 k-points, bands at 9 k-points): 27 s on 16 vCPUs (Intel Xeon).", "r²SCAN+rVV10 single point with independent-particle optics (8 atoms, 96 k-points, 48-point k-mesh for the optics, 81 bands, k·p interpolation between the k-points): 70 s on 4 vCPUs (Intel Xeon).", "r²SCAN+rVV10 single point with independent-particle optics (8 atoms, 96 k-points, 1 k-point for the optics, 13 empty bands): 25 s on 4 vCPUs (Intel Xeon).", "Together these used 14 vCPU-minutes."]}}